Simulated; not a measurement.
{"formula": "CaFe2Al", "space_group": "Pmma", "property": "orbital make-up of the electronic states", "method": {"name": "r²SCAN, with Löwdin's projections of the states", "program": "our DFT code", "known_error": "In our tests on 61 crystals, our DFT code and VASP agreed within 0.05 eV on a centre and 1 point on a share nine times in ten, but another choice of orbitals often changes a share by 10 to 60% of itself, and typically moves a centre by 0.1 eV, or by 0.3 for an early metal's d and 0.7 for a metal's p."}, "notes": ["Our DFT code projects the states on free atoms' orbitals, made orthogonal by Löwdin's method, and our own script averages over energy, so counts and shares are approximate.", "A shell's centre is the mean energy of the middle 80% of its filled states, over all its element's atoms, and its marks are the means around their 10% and 90% points. Its count includes its share of the bonds, so a formally empty shell has one too.", "Energies are from the Fermi level, and states are counted down to −12 eV, or −17 for Al 3p. A shell may have gaps between its marks, so its centre is a mean and needn't be a level. Weight in a distant band can pull a mark far out, and the centre too.", "Densities of states are of both spins, and are converged to about 5%, except beside narrow peaks and in dips. Those at the Fermi level are averaged over about 0.1 eV, so beside a steep edge they take in its tail.", "The rest of the states lies in shells that aren't named, such as most elements' outer s, or in no orbital, as between the atoms. Most metals' empty p shells aren't projected on, so their neighbours' counts and shares take in part of that weight.", "The empty d shell of Ca is projected on for the shares, and not for the counts.", "The d shell of Ca is wide enough to take in part of the neighbours' states, so its weight at the Fermi level can be too high.", "The remaining notes are on the crystal's structure and ground state.", "r²SCAN puts the magnetic metals Cr, Fe and Co too low in energy beside many of their compounds, so one that has been made can seem unstable, most of all where that element is among its competing phases.", "r²SCAN can give a metal moments that are too large, or that the real one lacks, and can choose the wrong order."], "values": {"filled_shells": {"Fe 3d": {"electrons_per_atom": 6.8, "centre_eV": -2.41, "lower_mark_eV": -4.1, "upper_mark_eV": -0.8}, "Al 3p": {"electrons_per_atom": 2.8, "centre_eV": -2.12, "lower_mark_eV": -4.7, "upper_mark_eV": -0.4}}, "states_at_the_fermi_level_per_eV_per_atom": 0.59, "mean_states_per_eV_per_atom_in_ranges_from_the_fermi_level": {"−1.5 to 0 eV": 0.95, "−0.3 to 0 eV": 0.59, "0 to 0.3 eV": 0.58, "0 to 1.5 eV": 0.61}, "shares_at_the_fermi_level_percent": {"Fe 3d": 56, "Al 3p": 17, "Ca 3d": 12, "the rest": 15}, "states_at_the_fermi_level_per_eV_per_atom_of_its_element": {"Ca 3d": 0.29, "Fe 3d": 0.66, "Al 3p": 0.4}}, "structure": {"cell": {"a": 5.186, "b": 3.956, "c": 7.146}, "sites": [["Ca", "2e", 0.25, 0, 0.3202], ["Fe", "2b", 0, 0.5, 0], ["Fe", "2e", 0.25, 0, 0.9086], ["Al", "2f", 0.25, 0.5, 0.6871]], "relaxed_in": "r²SCAN", "starting_structure": "a calculated one from the Alexandria database"}, "ground_state": {"method": "r²SCAN", "program": "our DFT code", "energy_above_hull_meV_per_atom": 142, "magnetic_order": "ferromagnetic"}, "notes_on_the_results": {"notes": ["Within 1.5 eV of the Fermi level the density of states, per eV and atom and averaged over about 0.1 eV, is highest (1.32) at −1.10 eV. Within 1.5 eV of the Fermi level it is lowest (0.45) at +0.55 eV."]}, "run_times": {"this_property": ["Our DFT code, r²SCAN single point with density of states, 2 runs (8 atoms, 315 k-points, 1,989-point k-mesh for the density of states, spin-polarised): 26 to 55 s each on 16 vCPUs.", "Of these, the runs added for the analysis of the shells (methods run: r²SCAN) used 15 vCPU-minutes.", "Of these, the runs added for the analysis of the Fermi level (methods run: r²SCAN) used 6.9 vCPU-minutes.", "A calculation may also rest on runs that weren't added for it."]}}